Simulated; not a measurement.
{"formula": "ZnGaF5", "space_group": "Immm", "property": "refractive index and optical absorption", "method": {"name": "r²SCAN by independent particles, moved to HSE06's gap, without excitons, local fields, phonons or spin–orbit coupling", "program": "dft", "known_error": "In our tests on 54 crystals with direct gaps over 1.2 eV, it missed the refractive index measured below the gap by 3% on average, while Abbe numbers were about a quarter too high, and absorption near the edge was often only half the measured."}, "notes": ["The onsets rest on HSE06's gap, which is too narrow in such halides, and leave out excitons, which lower a real edge and so take back part of that error. In our tests on five, that gap lay from 1.5 eV under the measured edge of absorption to 0.3 above it.", "The remaining notes are on the crystal's structure and ground state.", "The gap of a halide in r²SCAN is typically 25 to 35% too narrow, by our tests."], "structure": {"cell": {"a": 3.691, "b": 6.256, "c": 7.526}, "sites": [["Zn", "2a", 0, 0, 0], ["Ga", "2c", 0.5, 0.5, 0], ["F", "2d", 0.5, 0, 0.5], ["F", "4h", 0, 0.3013, 0.5], ["F", "4i", 0, 0, 0.2497]], "relaxed_in": "r²SCAN", "starting_structure": "a calculated one from the Alexandria database"}, "values": {"refractive_index_at_long_wavelengths": 1.45, "electronic_permittivity": 2.1, "refractive_index_at_589_nm": 1.46, "refractive_index_at_589_nm_by_polarisation": {"along a": 1.46, "along b": 1.45, "along c": 1.46}, "birefringence_at_long_wavelengths": 0.014, "birefringence_at_589_nm": 0.015, "abbe_number": 91, "onset_of_direct_absorption_at_1_per_μm_eV": 7.71, "onset_above_band_gap_eV": 1.15, "onset_of_direct_absorption_at_10_per_μm_eV": 8.27, "direct_absorption_at_589_nm_per_μm": 0, "efficiency_of_an_ideal_solar_cell_0.5_μm_thick_by_direct_absorption_percent": 0.0}, "ground_state": {"method": "r²SCAN", "program": "dft", "energy_above_hull_meV_per_atom": 60, "magnetic_order": "none"}, "notes_on_the_results": {"notes": ["Every transition is moved up by 1.76 eV, which makes the least direct gap 6.90 eV, as in HSE06. The band gap in HSE06 is 6.56 eV, and without phonons nothing is absorbed between the two.", "The transition across r²SCAN's least direct gap, at Γ, is forbidden or nearly so: its Kane energy 2|p|²/m is under 0.01 eV. The first transition at that point whose mean Kane energy is 1 eV or more lies 0.81 eV higher.", "Direct absorption that is under 1 per μm, but can still matter in a thick piece, begins at the least direct gap of 6.90 eV.", "Some polarisation reaches 1 per μm at 7.63 eV, and at 7.92 eV all of them do, a spread of 0.29 eV. By axis, it is first reached at 7.63 eV along a, 7.70 eV along b and 7.92 eV along c.", "Up to 14 eV, the mean ε₂, smoothed by 0.1 eV, has peaks of 1.4 at 11.1 eV and 1.5 at 13.2 eV."]}, "run_times": {"this_property": ["HSE06 single point with band energies (7 atoms, 75 k-points, bands at 3 k-points): 7 s on 16 vCPUs (AMD EPYC).", "r²SCAN single point with independent-particle optics (7 atoms, 256 k-points, 128-point k-mesh for the optics, 51 bands, k·p interpolation between the k-points): 28 s on 4 vCPUs (AMD EPYC).", "r²SCAN single point with independent-particle optics (7 atoms, 256 k-points, 1 k-point for the optics, 14 empty bands): 8 s on 4 vCPUs (AMD EPYC).", "Together these used 4.3 vCPU-minutes."]}}